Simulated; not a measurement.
{"series": "Core levels after a step on hydroxylated α-Al₂O₃(0001), with 15.3 bridging OH per nm²: first AlL₃ binds at O–H and loses L as HL; then the grafted group loses L as HL to another O–H; and in this step the grafted group loses L as HL to another O–H", "what_changes": "the ligand L", "about": "These values are gathered from the members' own records, and the series may have further members that aren't given here. A pair of members is compared in the methods that have both. The methods disagree on it if two put it in opposite orders, each by more than any stated margin, and it's otherwise too close to tell if one is within that margin. Signs are counted likewise. A percentage is null where the mean size is within the margin. Agreement between methods doesn't show that they're right.", "quantities": [{"quantity": "Al 2p3/2 binding energy from the clean face's vacuum level, in eV", "methods_and_checks": ["Plane-wave PAW DFT in VASP 6.6.1, as the difference of total energies with and without a core hole, corrected on a surface for the hole's periodic images. Each functional takes the same structure, which r²SCAN+rVV10 in our DFT code relaxed, mostly from a learned potential's proposal. Each element's binding energies are tied to one measured line, so the functionals' agreement on their size shows little, and it's their changes between members that test them. The runs have a frozen core, and on our test molecules r²SCAN's 2p shifts of Al, Si, P and S were on average 6 to 7% larger than all-electron PySCF's, by up to 0.6 eV, and some metals' were off by as large a share or more. A small shift whose initial- and final-state parts nearly cancel can be off by a larger one. A member with unlike atoms of an element gives the sort that its note names. Unless the quantity names an element, that atom can be of another element from one member to the next, as the one that binds comes first. Outside metals each face has its own zero, its vacuum level, so a change of binding energy between faces includes that of their potentials, and spectra wouldn't show it as it stands. Members can differ in their site and coverage, and their own records have the known errors."], "members": [{"member": "Cl", "note": "2p3/2 of Al, bonded to 3 O and Al of the surface; its sort is unchecked against measurements", "r²SCAN": 77.43, "HSE06": 77.37, "PBEsol": 77.23}, {"member": "Et", "note": "2p3/2 of Al, bonded to 3 O and Al of the surface; its sort is unchecked against measurements", "r²SCAN": 77.43, "HSE06": 77.37, "PBEsol": 77.23}], "agreement": {"margin": 0.1, "all methods": {"on_each_member's_sign": {"agree": 2, "disagree": 0}, "on_each_pair's_order": {"agree": 0, "disagree": 0, "too_close_to_tell": 1}}, "HSE06 against r²SCAN": {"on_each_member's_sign": {"agree": 2, "disagree": 0}, "on_each_pair's_order": {"agree": 0, "disagree": 0, "too_close_to_tell": 1}, "mean_difference": -0.06, "mean_absolute_difference_as_percent_of_the_mean_size": 0.1, "mean_absolute_difference_in_changes_between_members_as_percent_of_their_mean_size": null}, "PBEsol against r²SCAN": {"on_each_member's_sign": {"agree": 2, "disagree": 0}, "on_each_pair's_order": {"agree": 0, "disagree": 0, "too_close_to_tell": 1}, "mean_difference": -0.2, "mean_absolute_difference_as_percent_of_the_mean_size": 0.3, "mean_absolute_difference_in_changes_between_members_as_percent_of_their_mean_size": null}}}, {"quantity": "shift from the substrate's own line, of a surface atom that the species has changed, in eV", "methods_and_checks": ["Plane-wave PAW DFT in VASP 6.6.1, as the difference of total energies with and without a core hole, corrected on a surface for the hole's periodic images. Each functional takes the same structure, which r²SCAN+rVV10 in our DFT code relaxed, mostly from a learned potential's proposal. Each element's binding energies are tied to one measured line, so the functionals' agreement on their size shows little, and it's their changes between members that test them. The runs have a frozen core, and on our test molecules r²SCAN's 2p shifts of Al, Si, P and S were on average 6 to 7% larger than all-electron PySCF's, by up to 0.6 eV, and some metals' were off by as large a share or more. A small shift whose initial- and final-state parts nearly cancel can be off by a larger one. A member with unlike atoms of an element gives the sort that its note names. Unless the quantity names an element, that atom can be of another element from one member to the next, as the one that binds comes first. Outside metals each face has its own zero, its vacuum level, so a change of binding energy between faces includes that of their potentials, and spectra wouldn't show it as it stands. Members can differ in their site and coverage, and their own records have the known errors."], "members": [{"member": "Cl", "note": "2p3/2 of surface Al bonded to 6 O, and to Al of the species; its sort is unchecked against measurements", "r²SCAN": 0.12, "HSE06": 0.1, "PBEsol": 0.1}, {"member": "Et", "note": "2p3/2 of surface Al bonded to 6 O, and to Al of the species; its sort is unchecked against measurements", "r²SCAN": 0.12, "HSE06": 0.1, "PBEsol": 0.1}], "agreement": {"margin": 0.1, "all methods": {"on_each_member's_sign": {"agree": 0, "disagree": 0, "too_close_to_tell": 2}, "on_each_pair's_order": {"agree": 0, "disagree": 0, "too_close_to_tell": 1}}, "HSE06 against r²SCAN": {"on_each_member's_sign": {"agree": 0, "disagree": 0, "too_close_to_tell": 2}, "on_each_pair's_order": {"agree": 0, "disagree": 0, "too_close_to_tell": 1}, "mean_difference": -0.02, "mean_absolute_difference_as_percent_of_the_mean_size": 16.7, "mean_absolute_difference_in_changes_between_members_as_percent_of_their_mean_size": null}, "PBEsol against r²SCAN": {"on_each_member's_sign": {"agree": 0, "disagree": 0, "too_close_to_tell": 2}, "on_each_pair's_order": {"agree": 0, "disagree": 0, "too_close_to_tell": 1}, "mean_difference": -0.02, "mean_absolute_difference_as_percent_of_the_mean_size": 16.7, "mean_absolute_difference_in_changes_between_members_as_percent_of_their_mean_size": null}}}]}